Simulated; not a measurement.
{"formula": "V3Rh3Pd2", "space_group": "Pmmm", "property": "electric field gradients and quadrupole couplings", "method": {"name": "r²SCAN", "program": "our DFT code", "known_error": "In our tests on 74 crystals, none a known magnet or with a U, 83 quadrupole couplings lay typically 10% from the measured ones, but small ones can be far off, and in four salts with nearly degenerate d orbitals Fe's Mössbauer splittings were mostly 1.6 to 3 times too large."}, "notes": ["The gradients are for atoms at rest. Vzz is the tensor's principal value of largest size. A coupling is the size of eQVzz/h, for the isotope's tabulated quadrupole moment Q (Stone, IAEA, INDC(NDS)-0833, 2021). A site's number counts its element's sites in the structure's order.", "The gradient at Pd is what is left of large parts that cancel. In our repeats of gradients over 0.3 × 10²¹ V/m² that passed our other checks, our DFT code's and VASP's sizes differed by over a quarter at 3 of 36 sites of Pd and 12 of 55 of Pt.", "The gradients are those of the magnetic state, whose order, uneven filling of the orbitals or slight distortion can give a site a gradient or an asymmetry that the structure's symmetry forbids. Where it makes a site's atoms differ, the largest is given. An NQR line leaves out the hyperfine field of that order, which would split it.", "The remaining notes are on the crystal's structure and ground state.", "r²SCAN can give a metal moments that are too large, or that the real one lacks, and can choose the wrong order.", "r²SCAN's large moments on V made several metals' volumes over 5% too large in our tests."], "caution": "Some of these results are doubtful; see the notes after them.", "structure": {"cell": {"a": 3.802, "b": 3.851, "c": 7.598}, "sites": [["V", "1a", 0, 0, 0], ["V", "2r", 0, 0.5, 0.2615], ["Rh", "1c", 0, 0, 0.5], ["Rh", "1f", 0.5, 0.5, 0], ["Rh", "1h", 0.5, 0.5, 0.5], ["Pd", "2s", 0.5, 0, 0.2485]], "relaxed_in": "r²SCAN", "starting_structure": "a calculated one from the Alexandria database"}, "values": {"sites": {"V1": {"Vzz_1e21_V_per_m2": 2.53, "asymmetry": 0.35, "Vzz_axis": "towards a neighbouring V", "isotope": "51V", "quadrupole_coupling_size_MHz": 3.18, "highest_NQR_line_MHz": 0.672}, "V2": {"Vzz_1e21_V_per_m2": -1.16, "asymmetry": 0.75, "Vzz_axis": "along its bonds to Rh and V", "isotope": "51V", "quadrupole_coupling_size_MHz": 1.46, "highest_NQR_line_MHz": 0.294}, "Rh1": {"Vzz_1e21_V_per_m2": 3.34, "asymmetry": 0.18}, "Rh2": {"Vzz_1e21_V_per_m2": 2.06, "asymmetry": 0.08}, "Rh3": {"Vzz_1e21_V_per_m2": 3.67, "asymmetry": 0.16}, "Pd": {"Vzz_1e21_V_per_m2": -2.92, "asymmetry": 0.84, "isotope": "105Pd", "quadrupole_coupling_size_MHz": 46.6, "highest_NQR_line_MHz": 12.6}}}, "ground_state": {"method": "r²SCAN", "program": "our DFT code", "energy_above_hull_meV_per_atom": 75, "magnetic_order": "antiferromagnetic"}, "notes_on_the_results": {"notes": ["By Löwdin's projections, V1's d orbitals hold 3.79 electrons, and dxy + dx²−y² − (dxz + dyz)/2 − dz² is +0.13, with z along the axis of Vzz; V2's d orbitals hold 3.80 electrons, and dxy + dx²−y² − (dxz + dyz)/2 − dz² is −0.10, with z along the axis of Vzz. These counts move charge from anions to cations, so they compare only between sites with like neighbours, and to about 0.03 electron. A positive imbalance makes Vzz more positive, but uneven p orbitals, which aren't counted, often outweigh it.", "At Rh1, Rh2, Rh3 and Pd, a coarser mesh of k-points may change the gradient by up to a quarter, or by 0.04 × 10²¹ V/m² where it is small.", "Where the asymmetry is near 1, Vzz's sign and axis say little.", "The remaining notes are on the crystal's structure and ground state.", "In its magnetic order, a distortion strains the crystal by up to 0.2%, which is averaged out in the structure that is given."]}, "run_times": {"this_property": ["Our DFT code, r²SCAN single point with electric field gradients, 2 runs (16 atoms, spin-polarised): 94 s (405 k-points) and 2.5 min (864 k-points) on 16 vCPUs (Intel Xeon).", "Our DFT code, r²SCAN single point (16 atoms, 400 k-points, spin-polarised): 2.3 min on 16 vCPUs (Intel Xeon).", "Together these used 1.7 vCPU-hours."]}}